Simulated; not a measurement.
{"material": "amorphous Si₉₅Al₅ oxide", "family": "silicate glasses and oxynitrides", "design": {"base": "Si", "second": "Al", "second_percent": 5, "third": null, "third_percent": 0, "fourth": null, "fourth_percent": 0, "nitrogen": 0}, "nominal_atomic_percent": {"Al": 1.68, "O": 66.39, "Si": 31.93}, "method": "One cell of this glass, which learned potentials quenched from the melt and DFT then relaxed. One cell's values scatter about the glass's. Springs kept the hot anions from pairing. So fast a quench leaves more disorder than a real glass has, and the composition may really crystallise or unmix. VASP then calculated the cells in r²SCAN+rVV10 at one k-point, without spin. A cell counts as relaxed if no force is over 0.15 eV/Å. A learned potential proposes how the ions follow a strain or a field, and directions in which it slides are pinned. That can leave one cell's modulus a fifth too high. The moduli are Voigt's averages, an upper bound. Neighbours are counted within 1.32 times the cation's usual distance to its three nearest anions, and their means are over the cations. The mean bond length averages each kind of bond's median. The formation energy is from the elements' crystals and molecules, whose runs had their own cutoff and k-meshes, with no correction. The electrons' responses are plain r²SCAN's. The spectrum is of independent electrons on a finer mesh, with the empty bands raised by HSE06's shift. Tauc's line is fitted where α is 30,000 to 200,000 per cm, and no gap is given where it ends well below the cells' lowest transitions. The index is at 633 nm, from ε∞ in a finite field, with that spectrum's dispersion.", "check_against_measurements": {"summary": "Against measurements on dense films and bulk glasses of oxides and oxynitrides, this method's mean error, and its root-mean-square error in a change, were: density 1% low and 5% (45 cases); Young's modulus 18% low and 21% (29 cases); index 1% high and 3% (34 cases); dielectric constant κ 3% low and 37% (76 cases); Tauc gap 13% low and 23% (31 cases, and 1 with no value). Over amorphous materials of all sorts, they were 1% high and 2% for 50 bond lengths, and 1% high and 13% for 53 coordination numbers. No formation energy or thermal conductivity was compared.", "properties": {"density": {"bar": "met", "least_change_taken_as_resolved": "12%"}, "Young's modulus": {"bar": "missed, with an error in a change of 21% (23% among films), against a bar of 11% and 64% for predicting no change", "least_change_taken_as_resolved": "26%"}, "refractive index": {"bar": "missed, with an error in a change of 4.1% among films, against a bar of 3.5% and 19% for predicting no change", "least_change_taken_as_resolved": "7%"}, "dielectric constant κ": {"bar": "missed, with an error in a change of 37% (45% among films), against a bar of 15% and 90% for predicting no change", "least_change_taken_as_resolved": "45%"}, "Tauc gap": {"bar": "missed, with an error in a change of 23%, against a bar of 9% and 39% for predicting no change", "least_change_taken_as_resolved": "26%"}, "mean bond length": {"bar": "missed, with an error in a change of 2.7% among films, against a bar of 2% and 22% for predicting no change", "least_change_taken_as_resolved": "4%"}, "mean coordination number": {"bar": "missed, with an error in a change of 13% (15% among films), against a bar of 10% and 69% for predicting no change", "least_change_taken_as_resolved": "17%"}}}, "atoms_in_the_cell": {"Al": 2, "O": 67, "Si": 32}, "density_g_per_cm3": 2.219, "youngs_modulus_gpa": 72.852, "mean_coordination": 4.0, "mean_bond_length_angstrom": 1.624, "formation_energy_ev_per_atom": -2.986, "bulk_modulus_gpa": 44.856, "shear_modulus_gpa": 29.631, "failures": [], "structure_from_the_learned_potential": {"cubic_cell_side_angstrom": 11.498, "positions_angstrom": {"Al": [[8.149, 11.471, 4.84], [2.846, 1.608, 11.411]], "O": [[1.611, 1.512, 4.532], [5.823, 3.576, 4.39], [6.469, 11.082, 4.603], [7.057, 6.286, 6.776], [5.072, 9.078, 8.585], [1.74, 7.335, 3.264], [6.579, 8.658, 1.76], [7.079, 7.492, 9.683], [8.393, 10.668, 1.774], [5.813, 2.001, 8.916], [7.682, 3.184, 2.496], [6.551, 3.036, 11.158], [4.58, 1.273, 11.229], [1.539, 9.398, 0.844], [10.968, 8.251, 4.378], [9.54, 1.598, 1.437], [1.807, 10.826, 3.046], [7.858, 9.805, 9.373], [3.122, 5.246, 2.406], [2.619, 7.12, 0.724], [3.355, 3.328, 5.3], [5.309, 3.844, 1.856], [2.742, 8.712, 10.021], [9.111, 0.648, 8.808], [7.809, 3.796, 7.241], [6.38, 5.721, 11.467], [4.847, 10.38, 2.648], [2.329, 1.98, 9.78], [3.842, 0.182, 4.567], [0.594, 9.129, 7.381], [5.239, 4.423, 6.76], [8.354, 0.681, 6.396], [9.778, 4.537, 5.696], [2.711, 2.792, 1.264], [8.319, 7.628, 4.875], [3.798, 0.637, 7.968], [9.155, 10.09, 4.598], [11.078, 10.93, 1.689], [1.82, 0.416, 0.576], [9.856, 5.064, 8.302], [1.27, 7.034, 5.801], [8.574, 8.618, 0.119], [1.413, 11.419, 8.327], [4.157, 4.48, 11.417], [9.705, 7.509, 9.6], [4.553, 6.833, 9.687], [4.279, 7.703, 2.679], [4.262, 9.138, 0.506], [7.258, 8.843, 7.02], [0.71, 3.746, 5.269], [1.658, 10.714, 5.706], [10.826, 11.462, 6.854], [5.413, 1.852, 6.313], [6.361, 5.067, 9.001], [0.363, 6.755, 8.241], [7.077, 0.503, 10.628], [9.096, 8.279, 2.577], [5.578, 1.411, 2.913], [9.557, 11.164, 11.072], [11.304, 5.72, 3.914], [10.108, 2.509, 7.354], [2.883, 7.691, 7.718], [6.247, 11.21, 7.776], [1.86, 2.233, 7.143], [10.239, 3.397, 3.334], [8.723, 1.275, 3.876], [9.483, 7.375, 7.105]], "Si": [[2.926, 6.866, 2.3], [9.425, 3.953, 7.162], [8.411, 11.39, 9.986], [0.564, 7.08, 4.343], [3.559, 4.085, 1.398], [8.022, 7.52, 6.432], [4.911, 3.262, 5.694], [0.739, 10.704, 7.045], [2.336, 1.255, 8.37], [1.2, 10.835, 1.535], [1.879, 2.697, 5.594], [9.092, 2.362, 2.819], [3.813, 8.099, 8.976], [6.041, 6.3, 9.968], [8.121, 9.075, 1.603], [5.227, 0.01, 3.733], [9.612, 0.947, 7.29], [5.741, 4.267, 0.249], [6.18, 2.891, 2.989], [10.256, 6.64, 8.316], [6.628, 4.872, 7.422], [9.673, 0.004, 1.172], [2.754, 8.637, 0.134], [5.009, 8.969, 1.936], [6.492, 9.686, 8.132], [5.927, 1.661, 10.499], [2.231, 0.026, 4.428], [10.88, 4.293, 4.525], [1.304, 7.684, 7.277], [8.4, 8.289, 10.097], [9.409, 8.61, 4.134], [5.317, 1.048, 7.705]]}}, "structure_relaxed_by_dft": {"cubic_cell_side_angstrom": 11.485, "positions_angstrom": {"Al": [[8.132, 11.459, 4.833], [2.85, 1.592, 11.413]], "O": [[1.588, 1.502, 4.544], [5.813, 3.581, 4.384], [6.456, 11.064, 4.604], [7.06, 6.275, 6.774], [5.071, 9.072, 8.562], [1.736, 7.326, 3.245], [6.574, 8.645, 1.776], [7.076, 7.485, 9.661], [8.37, 10.67, 1.766], [5.8, 2.003, 8.91], [7.674, 3.191, 2.483], [6.56, 3.028, 11.146], [4.581, 1.267, 11.234], [1.544, 9.376, 0.857], [10.967, 8.256, 4.372], [9.535, 1.602, 1.432], [1.791, 10.798, 3.061], [7.857, 9.796, 9.348], [3.13, 5.239, 2.392], [2.627, 7.107, 0.707], [3.34, 3.325, 5.288], [5.301, 3.833, 1.848], [2.738, 8.728, 9.999], [9.107, 0.655, 8.796], [7.786, 3.777, 7.235], [6.37, 5.721, 11.464], [4.834, 10.375, 2.638], [2.337, 1.97, 9.784], [3.833, 0.191, 4.561], [0.588, 9.104, 7.38], [5.218, 4.427, 6.757], [8.34, 0.686, 6.385], [9.751, 4.542, 5.692], [2.711, 2.776, 1.274], [8.324, 7.612, 4.857], [3.79, 0.626, 7.961], [9.138, 10.084, 4.589], [11.057, 10.909, 1.697], [1.822, 0.404, 0.591], [9.826, 5.053, 8.299], [1.271, 7.02, 5.788], [8.544, 8.62, 0.111], [1.399, 11.405, 8.328], [4.157, 4.458, 11.388], [9.704, 7.504, 9.59], [4.546, 6.843, 9.693], [4.271, 7.699, 2.674], [4.267, 9.124, 0.494], [7.264, 8.835, 6.999], [0.694, 3.744, 5.28], [1.673, 10.693, 5.721], [10.811, 11.439, 6.838], [5.398, 1.856, 6.302], [6.343, 5.063, 8.997], [0.373, 6.723, 8.229], [7.067, 0.488, 10.61], [9.106, 8.284, 2.562], [5.572, 1.414, 2.911], [9.551, 11.15, 11.056], [11.288, 5.719, 3.909], [10.102, 2.507, 7.336], [2.886, 7.683, 7.702], [6.246, 11.205, 7.761], [1.859, 2.233, 7.146], [10.229, 3.389, 3.338], [8.691, 1.275, 3.861], [9.487, 7.364, 7.092]], "Si": [[2.925, 6.856, 2.286], [9.401, 3.946, 7.156], [8.407, 11.377, 9.969], [0.568, 7.078, 4.33], [3.557, 4.074, 1.387], [8.023, 7.507, 6.416], [4.897, 3.268, 5.686], [0.736, 10.679, 7.046], [2.332, 1.249, 8.371], [1.192, 10.81, 1.546], [1.866, 2.696, 5.597], [9.078, 2.364, 2.811], [3.811, 8.1, 8.961], [6.033, 6.299, 9.962], [8.111, 9.072, 1.601], [5.218, 0.014, 3.727], [9.603, 0.947, 7.276], [5.744, 4.258, 0.244], [6.175, 2.895, 2.986], [10.251, 6.623, 8.309], [6.613, 4.865, 7.418], [9.66, 0.006, 1.169], [2.754, 8.629, 0.125], [5.005, 8.963, 1.932], [6.491, 9.679, 8.104], [5.923, 1.653, 10.492], [2.224, 0.02, 4.435], [10.858, 4.297, 4.527], [1.307, 7.661, 7.268], [8.395, 8.283, 10.077], [9.409, 8.607, 4.124], [5.307, 1.051, 7.696]]}}, "run_times": ["melt and quench on the learned potential PET-MAD-S 1.6 (with VASP's single points, to correct its pressure), 5 runs (101 atoms): 6,419 to 7,019 s each on 4 vCPUs (AMD EPYC).", "r²SCAN+rVV10 relaxation in VASP, 6 runs (99 to 101 atoms): 194 to 413 s each on 16 vCPUs (AMD EPYC, Intel Xeon).", "r²SCAN response to a field in VASP, 4 runs (101 atoms): 1,042 to 2,317 s each on 16 vCPUs (AMD EPYC).", "r²SCAN+rVV10 force constants in VASP, 4 runs (101 atoms): 458 to 808 s each on 16 vCPUs (AMD EPYC, Intel Xeon).", "r²SCAN+rVV10 elastic constants in VASP, 6 runs (99 to 101 atoms): 796 to 1,124 s each on 16 vCPUs (AMD EPYC).", "HSE06 levels in VASP, 4 runs (101 atoms): 151 to 207 s each on 16 vCPUs (AMD EPYC).", "r²SCAN optical spectrum in VASP, 4 runs (101 atoms): 514 to 1,076 s each on 16 vCPUs (AMD EPYC).", "r²SCAN response to a field in VASP (again, by damped steps, as the Born charges had missed their sum rule), 3 runs (101 atoms): 1,732 to 3,153 s each on 16 vCPUs (AMD EPYC, Intel Xeon).", "melt and quench on the learned potential PET-MAD-S 1.6 (99 atoms): 9,451 s on 4 vCPUs (AMD EPYC)."]}